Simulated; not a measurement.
{"formula": "Ag3PO4", "space_group": "R3c", "property": "infrared spectrum", "method": {"name": "r²SCAN, from the harmonic vibrations at Γ and the Born charges", "program": "dft", "known_error": "In our tests of r²SCAN on 200 measured infrared and Raman lines of 41 crystals, half of the frequencies were within 1.6% and nine in ten within 7%, soft ones worst, but no intensity was compared with a measurement."}, "notes": ["By symmetry, the optical modes are 7A1 + 15E, seen in both Raman and infrared spectra; and 8A2, seen in neither.", "Only a few kinds of bond are examined in naming a mode's motion, so it may also stretch others.", "The lines are at their harmonic, transverse frequencies. Stability away from Γ wasn't calculated. Intensities are areas, averaged over directions and for a mole of the formula as it's written. A relative one has the largest as 100, and is null where symmetry forbids the line. Brackets give the direction of the field that is absorbed. Only the main shares of the kinetic energy are given.", "The remaining notes are on the crystal's structure and ground state.", "r²SCAN puts Cu's and Ag's filled d levels too high, so such a compound's gap is typically 0.8 to 1.5 eV too narrow, and can close."], "caution": "The crystal's structure or ground state is in some doubt; see the notes after the results.", "structure": {"cell": {"a": 8.51, "c": 10.457}, "sites": [["Ag", "18b", 0.0337, 0.2652, 0], ["P", "6a", 0, 0, 0.2318], ["O", "6a", 0, 0, 0.0815], ["O", "18b", 0.087, 0.1984, 0.2785]], "relaxed_in": "r²SCAN", "starting_structure": "a calculated one from the Alexandria database"}, "values": {"infrared_active_lines": 22, "strongest_line_cm-1": 975, "its_intensity_km_per_mol": 1857, "total_intensity_km_per_mol": 4051, "highest_polar_longitudinal_frequency_cm-1": 1030, "lines": [{"frequency_cm-1": 28, "symmetry": "E (⊥ c)", "relative_intensity": 1, "raman_active": true, "kinetic_energy": "Ag 91%"}, {"frequency_cm-1": 32, "symmetry": "A1 (∥ c)", "relative_intensity": 0, "raman_active": true, "kinetic_energy": "Ag 91%"}, {"frequency_cm-1": 39, "symmetry": "A2", "relative_intensity": null, "raman_active": false, "kinetic_energy": "Ag 87%"}, {"frequency_cm-1": 51, "symmetry": "E (⊥ c)", "relative_intensity": 0, "raman_active": true, "kinetic_energy": "Ag 82%"}, {"frequency_cm-1": 67, "symmetry": "E (⊥ c)", "relative_intensity": 1, "raman_active": true, "kinetic_energy": "Ag 88%"}, {"frequency_cm-1": 75, "symmetry": "E (⊥ c)", "relative_intensity": 0, "raman_active": true, "kinetic_energy": "Ag 83%, O 16%"}, {"frequency_cm-1": 78, "symmetry": "E (⊥ c)", "relative_intensity": 0, "raman_active": true, "kinetic_energy": "Ag 98%"}, {"frequency_cm-1": 84, "symmetry": "A1 (∥ c)", "relative_intensity": 2, "raman_active": true, "kinetic_energy": "Ag 81%"}, {"frequency_cm-1": 85, "symmetry": "A2", "relative_intensity": null, "raman_active": false, "kinetic_energy": "Ag 93%"}, {"frequency_cm-1": 94, "symmetry": "A2", "relative_intensity": null, "raman_active": false, "kinetic_energy": "Ag 91%"}, {"frequency_cm-1": 113, "symmetry": "A1 (∥ c)", "relative_intensity": 7, "raman_active": true, "kinetic_energy": "O 68%, Ag 24%", "motion": "stretches Ag–O"}, {"frequency_cm-1": 118, "symmetry": "E (⊥ c)", "relative_intensity": 0, "raman_active": true, "kinetic_energy": "O 82%, Ag 16%", "motion": "turns PO₄ groups"}, {"frequency_cm-1": 187, "symmetry": "E (⊥ c)", "relative_intensity": 8, "raman_active": true, "kinetic_energy": "O 74%, Ag 16%", "motion": "stretches Ag–O"}, {"frequency_cm-1": 191, "symmetry": "A2", "relative_intensity": null, "raman_active": false, "kinetic_energy": "O 64%, P 21%", "motion": "shifts PO₄ groups"}, {"frequency_cm-1": 239, "symmetry": "E (⊥ c)", "relative_intensity": 9, "raman_active": true, "kinetic_energy": "O 58%, Ag 26%, P 16%", "motion": "stretches Ag–O"}, {"frequency_cm-1": 250, "symmetry": "A1 (∥ c)", "relative_intensity": 4, "raman_active": true, "kinetic_energy": "O 68%, Ag 26%", "motion": "stretches Ag–O"}, {"frequency_cm-1": 256, "symmetry": "E (⊥ c)", "relative_intensity": 2, "raman_active": true, "kinetic_energy": "O 53%, P 26%, Ag 21%", "motion": "shifts PO₄ groups"}, {"frequency_cm-1": 296, "symmetry": "A2", "relative_intensity": null, "raman_active": false, "kinetic_energy": "O 85%", "motion": "turns PO₄ groups"}, {"frequency_cm-1": 402, "symmetry": "E (⊥ c)", "relative_intensity": 0, "raman_active": true, "kinetic_energy": "O 100%", "motion": "bends PO₄ groups"}, {"frequency_cm-1": 449, "symmetry": "E (⊥ c)", "relative_intensity": 0, "raman_active": true, "kinetic_energy": "O 100%", "motion": "bends PO₄ groups"}, {"frequency_cm-1": 515, "symmetry": "A1 (∥ c)", "relative_intensity": 10, "raman_active": true, "kinetic_energy": "O 70%, P 30%", "motion": "bends PO₄ groups"}, {"frequency_cm-1": 519, "symmetry": "A2", "relative_intensity": null, "raman_active": false, "kinetic_energy": "O 73%, P 26%", "motion": "bends PO₄ groups"}, {"frequency_cm-1": 551, "symmetry": "E (⊥ c)", "relative_intensity": 23, "raman_active": true, "kinetic_energy": "O 78%, P 21%", "motion": "bends PO₄ groups"}, {"frequency_cm-1": 553, "symmetry": "E (⊥ c)", "relative_intensity": 0, "raman_active": true, "kinetic_energy": "O 80%, P 19%", "motion": "bends PO₄ groups"}, {"frequency_cm-1": 883, "symmetry": "A1 (∥ c)", "relative_intensity": 22, "raman_active": true, "kinetic_energy": "O 81%, P 19%", "motion": "stretches P–O"}, {"frequency_cm-1": 888, "symmetry": "A2", "relative_intensity": null, "raman_active": false, "kinetic_energy": "O 91%", "motion": "stretches P–O"}, {"frequency_cm-1": 932, "symmetry": "A1 (∥ c)", "relative_intensity": 28, "raman_active": true, "kinetic_energy": "O 78%, P 22%", "motion": "stretches P–O"}, {"frequency_cm-1": 948, "symmetry": "A2", "relative_intensity": null, "raman_active": false, "kinetic_energy": "O 66%, P 34%", "motion": "stretches P–O antisymmetrically"}, {"frequency_cm-1": 975, "symmetry": "E (⊥ c)", "relative_intensity": 100, "raman_active": true, "kinetic_energy": "O 57%, P 43%", "motion": "stretches P–O antisymmetrically"}, {"frequency_cm-1": 1001, "symmetry": "E (⊥ c)", "relative_intensity": 0, "raman_active": true, "kinetic_energy": "O 56%, P 44%", "motion": "stretches P–O antisymmetrically"}]}, "ground_state": {"method": "r²SCAN", "program": "dft", "energy_above_hull_meV_per_atom": 10, "magnetic_order": "none"}, "notes_on_the_results": {"notes": ["The Born charges, as means over directions and each element's atoms, are 1.32 for Ag, 3.48 for P and −1.86 for O. A line's dipole needn't follow from the mean Born charges, since their principal values run from 0.89 to 1.67 for Ag and from −2.63 to −1.43 for O.", "The remaining notes are on the crystal's structure and ground state.", "The crystal lies 10 meV per atom above another structure of this formula, one built by analogy with a form of Ag₃VO₄, in space group C2/c."]}, "run_times": {"this_property": ["r²SCAN DFPT Γ-point phonons, permittivity and Born charges with their ground state (16 atoms, 108 k-points, further k-points of its own for the field's response): 1.9 min on 16 vCPUs (AMD EPYC)."]}}